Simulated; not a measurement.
{"formula": "BaFe2(SeO3)4", "space_group": "P2/c", "property": "surface energy and band edges", "of": {"face": "(0 0 1)", "termination": "O (out of SeO), with half a plane of Ba at 0.69 Å, Se (out of SeO) at 1.40 Å and O at 1.77 Å beneath it as cut"}, "method": {"name": "r²SCAN+U (U = 2.5 eV on Fe) on a slab, with HSE06 for the band edges that are marked so", "program": "dft", "known_error": "Magnets with a gap are untested, and on ten faces of other crystals ionisation energies were on average 0.8 eV too low in r²SCAN and 0.4 eV off in HSE06, and up to 1.7 and 1.1 too low. No slab in those tests had a U."}, "notes": ["The slab was started in the crystal's magnetic order, and no other was tried at the face.", "The band edges are the crystal's own, and leave out the face's states in the gap.", "The moments are sizes, for each element's outermost atoms, however deep those lie. Each is within a sphere whose radius is about 0.4 of its atom's shortest bond, so a change in that bond at the face changes the value by that alone.", "The cut isn't flat, but goes round some atoms.", "The cut breaks 9.4 Ba–O (2.77 to 3.23 Å) and 3.7 Fe–O (2.02 Å) bonds per nm², for the two new faces together.", "With a U, the d or f electrons at a face may have several states, and no other was sought.", "The slab is bare and stoichiometric. A learned potential (PET-OMat) chose its cut and starting positions, from which r²SCAN+U relaxed it, with its middle held. A reconstruction may have been missed.", "The remaining notes are on the crystal's structure and ground state.", "In our tests on oxides, the gap in r²SCAN with a U missed measured ones by 0.5 eV on average, and was about as often too wide as too narrow.", "r²SCAN+U can choose the wrong magnetic order, or give one to a crystal that really has none."], "caution": "Some of these results are doubtful; see the notes after them.", "values": {"surface_energy_J_per_m2": 0.6, "ionisation_energy_eV": 6.62, "electron_affinity_eV": 4.05, "ionisation_energy_hse06_eV": 7.28, "electron_affinity_hse06_eV": 3.77, "gap_at_face_eV": 1.86, "filled_surface_states_above_valence_top_eV": 0.59, "empty_surface_states_below_conduction_bottom_eV": 0.12, "tensile_surface_stress_averaged_over_directions_N_per_m": 0.5, "outer_atoms_move_out_from_slab_middle_A": {"O": {"least": -0.37, "greatest": 0.04}}, "moment_within_spheres_of_topmost_atoms_μB": {"Fe": 3.93}, "their_moment_within_spheres_in_the_crystal_μB": {"Fe": 4.01}}, "structure": {"cell": {"a": 10.147, "b": 5.262, "c": 13.892, "beta": 130.37}, "sites": [["Ba", "2e", 0, 0.4333, 0.25], ["Fe", "2a", 0, 0, 0], ["Fe", "2b", 0.5, 0.5, 0], ["Se", "4g", 0.2529, 0.4946, 0.095], ["Se", "4g", 0.342, 0.0075, 0.8179], ["O", "4g", 0.0907, 0.3124, 0.9689], ["O", "4g", 0.1382, 0.0784, 0.1852], ["O", "4g", 0.1857, 0.2112, 0.5281], ["O", "4g", 0.2962, 0.2881, 0.852], ["O", "4g", 0.3501, 0.1938, 0.4178], ["O", "4g", 0.4214, 0.4481, 0.099]], "relaxed_in": "r²SCAN+U (U = 2.5 eV on Fe)", "starting_structure": "a measured one from the Crystallography Open Database", "slab": {"atoms": 152, "thickness_A": 21.2, "surface_cell": {"a": 10.52, "b": 11.43, "gamma": 62.6}}}, "ground_state": {"method": "r²SCAN+U", "program": "dft", "energy_above_hull_meV_per_atom": 0, "magnetic_order": "antiferromagnetic"}, "notes_on_the_results": {"notes": ["Relaxing moves O atoms by up to 1.4 Å, so the values are of a face that has rearranged, and may no longer end as it was cut.", "The surface stress isn't converged with thickness: a thinner slab gives 0.8 N/m.", "Another cut of this face, which the learned potential puts about as low or lower, wasn't calculated to the end or failed a check."]}, "run_times": {"this_property": ["The learned potential PET-OMat, first guess at the structure, which DFT may not use (76 atoms): 12 s on 4 vCPUs (Intel Xeon).", "The learned potential PET-OMat, screening and relaxations of candidate slabs, 5 runs: from 10 s (at most 96 atoms) to 14 min (at most 200 atoms, 6 faces) on 16 vCPUs, summing to 26 min.", "r²SCAN+U single point, 13 runs (spin-polarised): from 30 s (76 atoms, 16 k-points) to 9.0 min (76 atoms, 210 k-points) on 16 vCPUs (AMD EPYC), summing to 40 min.", "r²SCAN+U single point (152 atoms, 30 k-points, spin-polarised, cell with vacuum): 13 min on 32 vCPUs (AMD EPYC).", "r²SCAN+U relaxation in a fixed cell, 4 runs (4 k-points, spin-polarised, cell with vacuum): from 1.7 min (76 atoms, 6 steps) to 11 min (152 atoms, 11 steps) on 16 vCPUs (AMD EPYC), summing to 28 min.", "r²SCAN+U relaxation in a fixed cell, 2 runs (228 atoms, 4 k-points, spin-polarised, cell with vacuum): 8.4 min (9 steps) and 12 min (13 steps) on 32 vCPUs (AMD EPYC).", "r²SCAN+U single point with band energies, 5 runs (spin-polarised): from 20 s (76 atoms, 9 k-points, bands at 1 k-point) to 28 min (228 atoms, 4 k-points, bands at 14 k-points, cell with vacuum) on 16 vCPUs (AMD EPYC), summing to 59 min.", "HSE06 single point with band energies (76 atoms, 9 k-points, bands at 3 k-points, spin-polarised): 3.1 min on 32 vCPUs (AMD EPYC).", "HSE06 single point, 2 runs (spin-polarised, cell with vacuum): 7.0 min (76 atoms, 4 k-points) and 14 min (152 atoms, 2 k-points) on 16 vCPUs (AMD EPYC).", "Together these used 66 vCPU-hours.", "These runs were for 4 cuts of its faces together."]}}